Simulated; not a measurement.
{"formula": "Ni4Pt5", "space_group": "C2/m", "property": "electric field gradients and quadrupole couplings", "method": {"name": "r²SCAN", "program": "our DFT code", "known_error": "These runs use our DFT code's usual PAW data, as the ground state did."}, "notes": ["The gradients are for atoms at rest. Vzz is the tensor's principal value of largest size. A coupling is the size of eQVzz/h, for the isotope's tabulated quadrupole moment Q (Stone, IAEA, INDC(NDS)-0833, 2021). A site's number counts its element's sites in the structure's order.", "Spin–orbit coupling is left out, which can move the gradients at and beside Pt. In our tests it moved some heavy elements' by next to nothing, and Bi's in Bi₂Se₃ by over half.", "The gradients are those of the magnetic state, whose order, uneven filling of the orbitals or slight distortion can give a site a gradient or an asymmetry that the structure's symmetry forbids. Where it makes a site's atoms differ, the largest is given. An NQR line leaves out the hyperfine field of that order, which would split it.", "The remaining notes are on the crystal's structure and ground state.", "r²SCAN can give a metal moments that are too large, or that the real one lacks, and can choose the wrong order."], "caution": "Some of these results are doubtful; see the notes after them.", "structure": {"cell": {"a": 8.441, "b": 3.76, "c": 8.034, "beta": 108.33}, "sites": [["Ni", "4i", 0.3346, 0, 0.1117], ["Ni", "4i", 0.3363, 0, 0.4435], ["Pt", "2a", 0, 0, 0], ["Pt", "4i", 0.0083, 0, 0.3397], ["Pt", "4i", 0.3227, 0, 0.7762]], "relaxed_in": "r²SCAN", "starting_structure": "a calculated one from the Alexandria database"}, "values": {"sites": {"Ni1": {"Vzz_1e21_V_per_m2": 3.53, "asymmetry": 0.56, "isotope": "61Ni", "quadrupole_coupling_size_MHz": 13.8, "highest_NQR_line_MHz": 7.26}, "Ni2": {"Vzz_1e21_V_per_m2": -1.94, "asymmetry": 0.86, "isotope": "61Ni", "quadrupole_coupling_size_MHz": 7.59, "highest_NQR_line_MHz": 4.24}, "Pt1": {"Vzz_1e21_V_per_m2": -5.62, "asymmetry": 0.94, "Vzz_axis": "at 83° to its shortest bond (to Ni)"}, "Pt2": {"Vzz_1e21_V_per_m2": -6.18, "asymmetry": 0.81, "Vzz_axis": "at 70° to its shortest bond (to Ni)"}, "Pt3": {"Vzz_1e21_V_per_m2": 3.59, "asymmetry": 0.54, "Vzz_axis": "towards a neighbouring Ni"}}}, "ground_state": {"method": "r²SCAN", "program": "our DFT code", "energy_above_hull_meV_per_atom": 39, "magnetic_order": "ferromagnetic"}, "notes_on_the_results": {"notes": ["By Löwdin's projections in our DFT code, Pt1's d orbitals hold 9.02 electrons, and dxy + dx²−y² − (dxz + dyz)/2 − dz² is +0.07, with z along the axis of Vzz; Pt2's d orbitals hold 9.00 electrons, and dxy + dx²−y² − (dxz + dyz)/2 − dz² is +0.05, with z along the axis of Vzz; Pt3's d orbitals hold 9.01 electrons, and dxy + dx²−y² − (dxz + dyz)/2 − dz² is −0.03, with z along the axis of Vzz. These counts move charge from anions to cations, so they compare only between sites with like neighbours, and to about 0.03 electron. A positive imbalance makes Vzz more positive, but uneven p orbitals, which aren't counted, often outweigh it.", "The gradient at Pt1, Pt2 and Pt3 is what is left of large parts that cancel.", "The gradient at Ni1 and Ni2 is less sure than the known error says. In our repeats of gradients over 0.3 × 10²¹ V/m² that passed our other checks, our DFT code's and VASP's sizes differed by over a quarter at 17 of 48 sites of Ni, against 4% of the sites of most other elements.", "At Ni1 and Ni2, a coarser mesh of k-points may change the gradient by up to a quarter, or by 0.04 × 10²¹ V/m² where it is small.", "We haven't compared a gradient at Pt1, Pt2 and Pt3 with measurement, so the known error doesn't cover it.", "Where the asymmetry is near 1, Vzz's sign and axis say little."]}, "run_times": {"this_property": ["Our DFT code, r²SCAN single point with electric field gradients (9 atoms, 3,456 k-points, spin-polarised): 5.2 min on 16 vCPUs (Intel Xeon).", "Our DFT code, r²SCAN single point with electric field gradients on a coarser k-mesh as a check (9 atoms, 1,600 k-points, spin-polarised): 2.8 min on 16 vCPUs (Intel Xeon).", "Our DFT code, r²SCAN single point (9 atoms, 784 k-points, spin-polarised): 99 s on 16 vCPUs (AMD EPYC).", "Together these used 2.6 vCPU-hours."]}}